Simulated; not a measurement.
{"formula": "Zr3Rh2PdZn3", "space_group": "P-62m", "property": "orbital make-up of the electronic states", "method": {"name": "r²SCAN, with Löwdin's projections of the states", "program": "our DFT code", "known_error": "In our tests on 61 crystals, our DFT code and VASP agreed within 0.05 eV on a centre and 1 point on a share nine times in ten, but another choice of orbitals often changes a share by 10 to 60% of itself, and typically moves a centre by 0.1 eV, or by 0.3 for an early metal's d and 0.7 for a metal's p."}, "notes": ["Our DFT code projects the states on free atoms' orbitals, made orthogonal by Löwdin's method, and our own script averages over energy, so counts and shares are approximate.", "A shell's centre is the mean energy of the middle 80% of its filled states, over all its element's atoms, and its marks are the means around their 10% and 90% points. Its count includes its share of the bonds, so a formally empty shell has one too.", "In our tests against measurement (in arXiv:1505.05245 and arXiv:2007.11150), r²SCAN put the d states of Zn and Cd 1.6 to 3.2 eV too high.", "Energies are from the Fermi level, and states are counted down to −12 eV, or −17 for Zr 4d and Zn 3d. A shell may have gaps between its marks, so its centre is a mean and needn't be a level. Weight in a distant band can pull a mark far out, and the centre too.", "Densities of states are of both spins, and are converged to about 5%, except beside narrow peaks and in dips. Those at the Fermi level are averaged over about 0.1 eV, so beside a steep edge they take in its tail.", "The rest of the states lies in shells that aren't named, such as most elements' outer s, or in no orbital, as between the atoms. Most metals' empty p shells aren't projected on, so their neighbours' counts and shares take in part of that weight."], "structure": {"cell": {"a": 7.17, "c": 3.416}, "sites": [["Zr", "3f", 0.407, 0, 0], ["Rh", "2d", "1/3", "2/3", 0.5], ["Pd", "1a", 0, 0, 0], ["Zn", "3g", 0.7342, 0, 0.5]], "relaxed_in": "r²SCAN", "starting_structure": "a calculated one from the Open Quantum Materials Database"}, "values": {"filled_shells": {"Zr 4d": {"electrons_per_atom": 3.2, "centre_eV": -2.35, "lower_mark_eV": -5.1, "upper_mark_eV": -0.3}, "Rh 4d": {"electrons_per_atom": 8.4, "centre_eV": -3.02, "lower_mark_eV": -4.3, "upper_mark_eV": -1.7}, "Pd 4d": {"electrons_per_atom": 9.5, "centre_eV": -3.51, "lower_mark_eV": -5.3, "upper_mark_eV": -2.4}, "Zn 3d": {"electrons_per_atom": 9.9, "centre_eV": -7.29, "lower_mark_eV": -7.5, "upper_mark_eV": -7.0}}, "states_at_the_fermi_level_per_eV_per_atom": 0.63, "mean_states_per_eV_per_atom_in_ranges_from_the_fermi_level": {"−1.5 to 0 eV": 0.55, "−0.3 to 0 eV": 0.59, "0 to 0.3 eV": 0.68, "0 to 1.5 eV": 0.58}, "shares_at_the_fermi_level_percent": {"Zr 4d": 57, "Rh 4d": 11, "Pd 4d": 2, "Zn 3d": 1, "the rest": 29}, "states_at_the_fermi_level_per_eV_per_atom_of_its_element": {"Zr 4d": 1.07, "Rh 4d": 0.32, "Pd 4d": 0.14, "Zn 3d": 0.011}}, "ground_state": {"method": "r²SCAN", "program": "our DFT code", "energy_above_hull_meV_per_atom": 8, "magnetic_order": "none"}, "notes_on_the_results": {"notes": ["Within 1.5 eV of the Fermi level the density of states, per eV and atom and averaged over about 0.1 eV, is highest (0.81) at +1.45 eV. Within 1.5 eV of the Fermi level it is lowest (0.33) at +0.85 eV."]}, "run_times": {"this_property": ["Our DFT code, r²SCAN single point with density of states (9 atoms, 360 k-points, 2,299-point k-mesh for the density of states): 27 s on 16 vCPUs (AMD EPYC)."]}}